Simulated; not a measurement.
{"formula": "Li3AuO3", "space_group": "P4_2/mnm", "property": "lattice thermal conductivity", "of": {"temperature_K": 600}, "method": {"name": "the phonons' Boltzmann equation with three-phonon, four-phonon and isotope scattering, and wave-like tunnelling between branches, on forces from r²SCAN", "program": "The DFT code, phono3py 4.13 and FourPhonon 1.3, with our own scripts for the force constants", "known_error": "In our tests near 300 K, some in PBEsol, crystals that were too anharmonic for this method or had imaginary modes came out at 0.3 to 4 times the measured value."}, "notes": ["An element's sites are numbered in the order in which the structure lists them.", "Wavevectors q are in the reciprocal axes of the conventional cell.", "The values leave out spin–orbit coupling.", "The remaining notes are on the crystal's structure and ground state.", "In our tests on compounds of Rh, Ir, Pd, Pt or Au with oxygen or a halogen, the gap in r²SCAN was typically 30 to 50% narrower than HSE06's, which may itself be too wide."], "caution": "Some of these results are doubtful; see the notes after them.", "values": {"conductivity_W_per_m_K": null}, "structure": {"cell": {"a": 9.11, "c": 3.56}, "sites": [["Li", "4f", 0.1674, 0.1674, 0], ["Li", "8i", 0.1411, 0.5917, 0], ["Au", "4f", 0.3819, 0.3819, 0], ["O", "4g", 0.3931, 0.6069, 0], ["O", "8i", 0.1636, 0.381, 0]], "relaxed_in": "r²SCAN", "starting_structure": "a measured one from the Crystallography Open Database"}, "ground_state": {"method": "r²SCAN", "program": "dft", "energy_above_hull_meV_per_atom": 0, "magnetic_order": "none"}, "notes_on_the_results": {"notes": ["The conductivity isn't settled, since at 600 K the calculated widths of its phonons are on average 10.1% of their frequencies, and we trust this perturbation theory only up to 8%. Without four-phonon scattering, whose calculated rates are unsure once they are so high, the mean width would be 5.4%. The fitted force constants give no imaginary phonon.", "The solution itself came to 3.15 W/(m K), as a mean over directions. That and the figures below may be far off, and count as no values. In our tests, crystals that were too anharmonic mostly came out at 0.4 to 0.9 times their measured conductivities, but CuI at 4 times. The force constants were fitted to the forces in 50 randomly displaced supercells, with Born charges found by perturbation theory with r²SCAN.", "By direction, the solution came to 3.42 W/(m K) in the plane of a and b, and 2.62 along c.", "The heat capacity is 3.61 MJ/(m³ K). In displacements as large as classical thermal motion's, the cubic forces are 27% of the harmonic ones. The strongest bonds set that figure, which says little of a loosely held atom. Over all the modes, most of which carry little heat, the phonons' widths are on average 10.1% of their frequencies, and would be 5.4% without four-phonon scattering. Four-phonon collisions make 19% of the scattering of those that carry the heat.", "Half of the heat is carried by phonons below 39 cm⁻¹, and nine tenths below 289, in a spectrum that reaches 683. Half is carried by free paths of over 42 nm, in modes that hold 0.22% of the heat capacity. Half is carried by phonons that are faster than 2.5 km/s, and half by those that live longer than 13 ps. These medians follow whichever modes still carry the heat, so more scattering can raise them.", "By frequency, in steps of 50 cm⁻¹ from zero, the shares of the heat are 68, 15, 1, 2, 2, 4 and 4%, with 5% above 350. By branch, counted from the lowest at each wavevector, the first 6 carry 26, 30, 19, 1, 2 and 1%, and the other 78 together 20%.", "These are the 8 modes with the largest shares of the heat on this mesh of 275 wavevectors, each with its number of equivalent wavevectors, its frequency, speed and lifetime, and their joint share: branch 2 at q = (1/5, 0, 0), ×4, 21 cm⁻¹, 2.9 km/s, 92 ps, 11.2%; branch 1 at q = (1/5, 0, 0), ×4, 18 cm⁻¹, 2.5 km/s, 120 ps, 11.0%; branch 2 at q = (1/5, 0, 1/11), ×8, 29 cm⁻¹, 2.6 km/s, 26 ps, 4.9%; branch 3 at q = (1/5, 0, 1/11), ×8, 48 cm⁻¹, 3.7 km/s, 11 ps, 4.3%; branch 2 at q = (1/5, 1/5, 0), ×4, 25 cm⁻¹, 2.5 km/s, 51 ps, 4.0%; branch 1 at q = (2/5, 1/5, 0), ×8, 41 cm⁻¹, 2.6 km/s, 27 ps, 4.0%; branch 3 at q = (1/5, 1/5, 0), ×4, 49 cm⁻¹, 4.3 km/s, 14 ps, 3.5%; branch 3 at q = (1/5, 1/5, 1/11), ×8, 59 cm⁻¹, 3.8 km/s, 9.2 ps, 3.1%. The modes nearest Γ also stand for the longer waves that the mesh misses, so their shares, and those of the lowest frequencies, depend on the mesh. The four-phonon rates are sampled at random, so the lifetime and share of a mode that is scattered mostly that way can be far off.", "It would be 23% higher without four-phonon scattering, the same with one isotope of each element, and the same by relaxation times, which treat every collision as resisting the flow. Tunnelling between modes gives 23% of it, or 0.73 W/(m K), which is left out of the shares of the heat above. Our own correction for the longest sound waves, which phono3py's mesh samples poorly, gives 16% of the conductivity. In grains of 100 nm, whose walls scatter every phonon, it is 2.22 W/(m K), or 70% as much. That includes 0.73 W/(m K) of tunnelling, which was calculated again with the walls' scattering added to the modes' widths. Of the heat in those grains, tunnelling aside, half is carried below 49 cm⁻¹ and nine tenths below 330, and the lowest three branches carry 61%. With tunnelling, the conductivity within such a grain is 2.26 W/(m K) along a, 2.26 along b and 2.14 along c. Tunnelling isn't calculated again for the mean values without four-phonon scattering and with one isotope of each element, but is held at 0.73 W/(m K).", "By the fitted force constants, the lowest optical mode at Γ is 75 cm⁻¹, moving the atoms mostly perpendicular to c, with 76% of its kinetic energy on Au and 19% on O (14% on O2); and the lowest mode of the waves that double the cell, at X, is 46 cm⁻¹, moving the atoms mostly along c, with 76% of its kinetic energy on Au and 18% on O (11% on O2). A mode can be low because its atoms are heavy, so these shares needn't show which atom is held most loosely.", "At 600 K its phonons are strongly damped. Heat then also shifts their frequencies, which is left out, and can change the value by a third or more.", "A separate calculation of its harmonic spectrum, by frozen waves, found no imaginary mode at its own wavevectors."]}, "run_times": {"this_property": ["Drawing of randomly displaced supercells: 3 s on 4 vCPUs (AMD EPYC).", "r²SCAN single point, 54 runs: from 12 s (112 atoms, 4 k-points) to 35 s (140 atoms, 2×2×2 k-mesh) on 16 vCPUs (AMD EPYC), summing to 17 min.", "r²SCAN DFPT permittivity and Born charges with their ground state (28 atoms, 72 k-points, further k-points of its own for the field's response): 16 s on 16 vCPUs (AMD EPYC).", "phono3py and FourPhonon, phonon Boltzmann transport with three-phonon scattering and randomly sampled four-phonon processes, after a fit of force constants to given forces (28 atoms, 275 three-phonon q-points): 6.2 min on 16 vCPUs (AMD EPYC).", "Together these used 6.2 vCPU-hours."]}}